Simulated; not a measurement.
{"material": "amorphous Al₇₈Ta₁₄Zr₈ oxide", "nominal_atomic_percent": {"Al": 29.1, "O": 62.69, "Ta": 5.22, "Zr": 2.99}, "how_its_cells_were_made": "The learned potential PET-MAD-S 1.6 cooled 6 melts of about 99 atoms (starting temperature 3000 to 3500 K) at 65 to 78 K/ps, with its pressure corrected to DFT's, to 45% of their starting temperature, and then to 300 K in a few ps. VASP, in r²SCAN+rVV10 without spin, then relaxed each glass's atoms and volume at 0 K. Springs kept the hot anions from pairing. So fast a quench leaves more disorder than a real glass has, and the composition may really crystallise or unmix.", "cell": "Number 2 of 6. One cell's values scatter about the glass's.", "atoms_in_the_cell": {"Al": 29, "O": 62, "Ta": 5, "Zr": 3}, "structure": {"method": "A learned potential's quench, last relaxed in r²SCAN+rVV10 by our DFT code.", "cubic_cell_side_angstrom": 10.289, "positions_angstrom": {"Al": [[2.6, 8.11, 6.39], [0.26, 7.74, 4.5], [7.29, 6.03, 8.84], [0.03, 3.49, 2.13], [5.95, 6.52, 2.41], [2.31, 3.17, 4.2], [5.19, 6.86, 7.02], [0.97, 0.44, 5.28], [8.33, 1.17, 1.75], [5.28, 9.95, 5.93], [5.1, 9.54, 2.67], [2.02, 0.0, 2.98], [4.98, 5.38, 4.61], [10.1, 4.99, 4.74], [8.28, 5.17, 1.33], [3.43, 10.15, 0.36], [0.54, 6.7, 1.62], [1.15, 4.43, 10.04], [10.13, 8.64, 10.0], [0.23, 6.59, 7.77], [5.16, 7.56, 10.29], [7.16, 3.07, 9.53], [4.81, 1.11, 8.38], [0.97, 1.35, 0.18], [0.33, 10.03, 7.82], [3.01, 7.45, 3.37], [5.48, 2.04, 1.48], [2.72, 7.08, 9.38], [7.86, 8.35, 1.25]], "O": [[6.2, 6.57, 5.38], [1.02, 7.26, 10.09], [10.08, 5.1, 0.9], [0.01, 6.36, 3.39], [9.96, 1.84, 1.34], [2.26, 6.53, 2.11], [3.38, 9.17, 3.03], [0.97, 2.74, 9.41], [3.55, 8.42, 0.17], [6.9, 7.65, 7.49], [0.66, 3.73, 3.78], [8.32, 4.89, 4.89], [7.54, 2.39, 5.74], [2.06, 0.53, 1.33], [5.79, 9.91, 4.22], [4.58, 6.79, 3.54], [4.47, 7.03, 8.71], [5.98, 10.09, 8.86], [7.42, 4.74, 10.14], [3.38, 0.83, 9.26], [9.55, 0.74, 5.4], [3.45, 4.28, 3.42], [7.68, 6.66, 1.98], [2.06, 1.36, 4.14], [9.69, 8.07, 1.35], [6.98, 7.51, 9.88], [8.42, 9.5, 10.12], [2.08, 7.5, 4.82], [1.72, 3.66, 1.39], [7.88, 9.82, 2.36], [5.87, 8.29, 1.69], [1.97, 7.24, 7.75], [10.18, 3.63, 6.24], [1.43, 9.48, 6.47], [9.8, 8.35, 8.17], [3.23, 3.48, 8.29], [2.6, 3.39, 5.89], [4.07, 5.64, 6.22], [6.17, 4.92, 3.16], [8.22, 1.69, 3.45], [4.48, 3.32, 0.9], [4.62, 1.11, 6.65], [2.68, 5.38, 10.11], [0.86, 4.94, 8.31], [8.49, 2.88, 8.44], [8.53, 3.88, 2.46], [8.91, 0.39, 7.84], [4.91, 6.04, 1.0], [6.13, 5.24, 7.76], [7.11, 1.99, 0.69], [8.82, 8.27, 4.88], [0.84, 1.46, 7.11], [5.61, 3.8, 5.24], [8.78, 6.02, 7.91], [4.33, 8.49, 6.38], [4.79, 0.43, 1.4], [5.74, 2.62, 8.61], [0.72, 10.15, 9.55], [5.8, 2.3, 3.14], [0.73, 9.48, 3.85], [0.01, 6.42, 5.91], [7.01, 9.89, 6.39]], "Ta": [[7.54, 9.3, 8.34], [1.56, 3.29, 7.5], [9.02, 2.18, 6.81], [3.49, 4.76, 1.5], [7.12, 3.34, 3.97]], "Zr": [[4.8, 3.83, 7.08], [8.04, 6.62, 5.99], [7.95, 10.13, 4.49]]}}, "density": {"method": "The volume that VASP's r²SCAN+rVV10 gave after the learned potential's quench.", "known_error": "It was 4% from the measured density (root mean square) in 45 oxide glasses and dense films.", "g_per_cm3": 4.5}, "thermal_conductivity": {"method": "Calculated by the harmonic theory of Allen and Feldman, in r²SCAN+rVV10 without spin, by our plane-wave PAW DFT code. That relaxed the cell's atoms again at its volume, to 0.003 eV/Å, and found its force constants by perturbation theory, at 500 eV and Γ. They were interpolated to 4×4×4 wavevectors, with the long-ranged forces of the Born charges. A mode's diffusivity sums its couplings to the others by the heat flux, and we gave that sum's delta function a Gaussian's standard deviation of 1.5 meV, which is four spacings of the lower half of the modes. The modes have Bose–Einstein statistics, and the structure is frozen at every temperature. Anharmonicity, the long free paths of sound waves, any electrons' heat and a film's interfaces are left out.", "known_error": "It usually reads low, and it failed its check on films. For about 55 bulk oxide glasses at room temperature, it gave a median 0.8 of the measured value, and 0.65 to 1.1 for eight in ten. About a quarter of those were measured as diffusivities, which we multiplied by our own heat capacities. For 19 oxide and nitride films the median was 0.8 too, but that range was 0.5 to 1.6, and it predicted the changes between one laboratory's films no better than assuming none. In–Zn and In–Ga–Zn oxides read 0.45 to 0.75, and no oxide of Hf or Zr could be checked. Other temperatures are nearly unchecked, and the cold values can be much lower still, as Si₃N₄'s was at 100 K.", "at_300_k_w_per_m_k": 1.21, "along_x_y_and_z_at_300_k_w_per_m_k": [1.17, 1.17, 1.3], "by_temperature_w_per_m_k": {"100 K": 0.446, "150 K": 0.718, "200 K": 0.933, "250 K": 1.09, "300 K": 1.21, "400 K": 1.37, "500 K": 1.46, "600 K": 1.51}}, "dielectric_response": {"method": "Perturbation theory in r²SCAN+rVV10 by our DFT code, on a shifted 2×2×2 mesh, with the ions' part from the harmonic modes at Γ. One soft mode can dominate that part in a cell.", "known_error": "These weren't themselves checked against measurements. In 356 oxide cells both constants were a median 2% above those of a method in VASP, whose static constant erred by about 25% against measured oxides. That one was 1.6 to 1.8 times too high for five of nine films with much La or Zr, and only 0.4 to 0.6 of the four highest measured constants, those of Nb₂O₅, SrTa₂O₆, LaLuO₃ and a bismuth borate.", "electronic_dielectric_constant": 3.33, "static_dielectric_constant": 11.1, "mean_born_charges_e": {"Al": 2.9, "O": -2.03, "Ta": 5.51, "Zr": 4.75}}, "run_times": ["r²SCAN+rVV10 relaxation, perturbation theory with a field and Allen–Feldman sums in our DFT code (99 atoms): 429 s on 16 vCPUs (AMD EPYC)."]}